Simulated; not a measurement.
{"formula": "VCo2Pt6", "space_group": "C2/m", "property": "magnetic ground state among collinear orders", "method": {"name": "r²SCAN", "program": "dft", "known_error": "On metals of V to Ni other than oxides and halides in our tests, it told rightly whether a magnet has a net moment or is an antiferromagnet in 82 of 96, made strong magnets' net moments 14% too large on average, and gave moments to 13 of 22 that have no magnetic order. Its competing phases and elements may have used any of our builds. Put on one zero, their energies agreed within 0.13 meV per atom in nine of ten, but about one magnetic run in fifty ended in another state."}, "notes": ["The moments are spins alone, and a site's is that within a sphere whose radius is about 0.4 of its atom's shortest bond.", "A label such as Pt1 counts that element's sites, in the structure's order.", "The values with spin–orbit coupling rest on a further run, with no atom moved and the spins started along c. All the others leave it out.", "Moments that are too large can reverse the polarisation's sign, as they do in iron.", "r²SCAN puts the magnetic metals Cr, Fe and Co too low in energy beside many of their compounds, so one that has been made can seem unstable, most of all where that element is among its competing phases.", "In our tests r²SCAN made most magnetic metals' net moments too large, a few by over half. A weak moment can be several times too large, and even a large one may not be real."], "caution": "Some of these results are doubtful; see the notes after them.", "values": {"magnetic_order": "ferrimagnetic", "kind_of_order_is_decided_in_this_method": true, "net_moment_μB_per_formula_unit": 3.4, "magnetisation_T": 0.31, "site_moments_μB": {"V": -1.37, "Co": 2.11, "Pt1": 0.19, "Pt2": 0.15, "Pt3": 0.15}, "spin_polarisation_at_fermi_level_percent": -44, "with_spin_orbit": {"sizes_of_spin_moments_μB": {"V": 1.32, "Co": 2.1, "Pt": 0.16}, "net_spin_moment_μB_per_formula_unit": 3.38}, "without_it_on_the_same_k_points": {"sizes_of_spin_moments_μB": {"V": 1.36, "Co": 2.11, "Pt": 0.16}, "net_spin_moment_μB_per_formula_unit": 3.4}, "list_of_orders": [{"order": "the ground state's order (spins opposed in all of the Co–V pairs at 2.72 Å, all at 3.86 Å, none of the Co–Co pairs at 4.72 Å and none at 6.06 Å)", "energy_meV_per_magnetic_atom": 0}, {"order": "spins opposed in all of the Co–V pairs at 2.72 Å, all at 3.86 Å, all of the Co–Co pairs at 4.72 Å and all at 6.06 Å", "energy_meV_per_magnetic_atom": 34}, {"order": "spins opposed in all of the Co–V pairs at 2.72 Å, none at 3.86 Å, none of the Co–Co pairs at 4.72 Å and all at 6.06 Å", "energy_meV_per_magnetic_atom": 55}]}, "structure": {"cell": {"a": 8.557, "b": 3.851, "c": 8.192, "beta": 108.46}, "sites": [["V", "2a", 0, 0, 0], ["Co", "4i", 0.3349, 0, 0.7771], ["Pt", "4i", 0.0006, 0, 0.6815], ["Pt", "4i", 0.3329, 0, 0.444], ["Pt", "4i", 0.3372, 0, 0.1022]], "relaxed_in": "r²SCAN", "starting_structure": "a calculated one from the Alexandria database"}, "ground_state": {"method": "r²SCAN", "program": "dft", "energy_above_hull_meV_per_atom": 65}, "notes_on_the_results": {"notes": ["By their coarse meshes of k-points, the list's energies can be several meV off.", "The polarisation is averaged over about 0.1 eV, and is negative since it favours the minority spin.", "The crystal lies 65 meV per atom above another structure of this formula, one built by analogy with a form of Co₂NiPt₆, in space group Fmmm.", "Spins are opposed in all of the Co–V pairs at 2.72 Å and in none of the Co–Co pairs at 3.85 Å.", "This is the lowest state found from 12 collinear starts. The list's distances and energies, per V or Co atom, are from rougher runs with fewer k-points, on the structure relaxed from parallel spins. Some spins of a parallel start turned over by themselves, so there is no relaxed parallel state to compare with. The list leaves out further states, from +63 up."]}}